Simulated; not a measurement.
{"material": "amorphous Ti₀.₈Pr₀.₂O₁.₉ on GaN", "family": "amorphous insulators on GaN and silicon carbide", "design": {"channel": "GaN", "host": "Ti", "guest": "Pr", "share": 0.2, "nitrogen": 0}, "what": "one periodic stack of amorphous Ti₀.₈Pr₀.₂O₁.₉ and GaN(0001), with two interfaces", "formula": "Ga120Pr8Ti32H18N120O85", "method": "Quenched from the melt with the learned potential PET-MAD, and partly relaxed in r²SCAN (our DFT code) with the channel's inner planes held. The barriers use this stack's line-up, HSE06 edges for the channel, and dielectric-dependent PBE0 edges for the vibrating glass. The channel is two mirrored halves, whose backs are capped with hydrogen and face each other across a gap.", "check_against_measurements": {"summary": "Barriers for holes were compared with 18 photoemission values from three groups, mostly of simple oxides on GaN. A change of insulator within one group's values was 0.63 eV off, against 1.03 eV for predicting no change, but among the metal oxides alone it was hardly better than predicting no change. Barriers for electrons failed the same check (1.6 eV off, no better than no change), and oxynitrides, the interface's own dipole and the other properties are unchecked.", "properties": {"barrier for holes": {"bar": "missed, with an error in a change of 0.63 eV, where 0.5 was allowed and predicting no change gives 1.03", "least_change_taken_as_resolved": "0.65 eV"}}, "failed": {"barrier for electrons": "an error in a change of 1.63 eV, against a bar of 0.50 and 1.60 for predicting no change"}}, "known_limit": "Against 12 measured cases on GaN and SiC, ten of this method's conduction edges were within about 0.8 eV, as often high as low. MgO's was about 3 eV too low, and that of an oxide of Al and Ti 1.5 eV too high. So a change in the barrier for electrons between insulators was no better than predicting none. Where our DFT code holds a lanthanide's 4f shell in the core, it uses pslibrary's PAW files with an added f projector. That projector was set by agreement with VASP, so a repeat in VASP isn't wholly independent.", "caveats": ["The learned potential treated Pr as La. DFT has Pr with its 4f shell in the core, so the edges leave out any 4f levels.", "By our own rule, a cell is partly crystallised if its cations' strongest Bragg peak is over half a perfect crystal's. Glassy ones have 0.15 to 0.4 of it, and some lie between.", "The hybrid's gaps of these glasses can miss those of real films by about 2 eV either way. Silica's is 9.9 eV against a measured 8.9 (Afanas'ev and Stesmans, 2000), and MgO's barriers on GaN are 2.3 eV for holes and 0.1 for electrons, against a measured 1.2 and 2.8 (Supardan and colleagues, 2019)."], "against_photoemission": "This very pair wasn't compared. In the check's TiO₂ on GaN, the insulator's conduction edge over the channel's valence edge is 0.53 eV above one group's measured value, and the barrier for holes is 0.34 eV above one group's measured value. This design may miss by another amount.", "quench_ps": 13.8, "partly_crystallised": false, "strongest_bragg_peak_of_the_cations": 0.178, "barriers_ev": {"electrons": 0.431, "holes": 1.106}, "r2scan_gap_at_one_k_point_ev": 2.04, "largest_force_left_ev_angstrom": 0.073, "structure_from_learned_potential": {"lattice_angstrom": [[9.567, 5.524, 0.0], [-9.567, 5.524, 0.0], [0.0, 0.0, 46.949]], "sites_fractional": [["Ga", 0.0003, 0.5007, 0.599], ["Ga", 0.1675, 0.8364, 0.5998], ["Ga", 0.9992, 0.0018, 0.5971], ["Ga", 0.1665, 0.3322, 0.596], ["Ga", 0.33, 0.6651, 0.5984], ["Ga", 0.3322, 0.1694, 0.5959], ["Ga", 0.503, 0.5025, 0.5956], ["Ga", 0.6691, 0.8344, 0.5965], ["Ga", 0.499, 0.0022, 0.5972], ["Ga", 0.6649, 0.3318, 0.5973], ["Ga", 0.8359, 0.668, 0.5966], ["Ga", 0.8281, 0.1618, 0.5963], ["N", 0.1649, 0.6685, 0.5847], ["N", 0.3303, 0.0006, 0.5837], ["N", 0.1653, 0.1667, 0.5831], ["N", 0.3344, 0.5014, 0.5836], ["N", 0.4985, 0.8325, 0.5855], ["N", 0.5007, 0.3355, 0.5829], ["N", 0.6689, 0.6674, 0.5831], ["N", 0.833, 0.9983, 0.5821], ["N", 0.6647, 0.1665, 0.5829], ["N", 0.8338, 0.4986, 0.5845], ["N", 0.0019, 0.8356, 0.5845], ["N", 0.998, 0.3329, 0.5848], ["Ga", 0.1662, 0.6673, 0.543], ["Ga", 0.3323, 0.9995, 0.5424], ["Ga", 0.1663, 0.1664, 0.5418], ["Ga", 0.3336, 0.5006, 0.5421], ["Ga", 0.4997, 0.8332, 0.5429], ["Ga", 0.5004, 0.3335, 0.5418], ["Ga", 0.6673, 0.6669, 0.5418], ["Ga", 0.8336, 0.9997, 0.5416], ["Ga", 0.6662, 0.1666, 0.542], ["Ga", 0.8335, 0.4994, 0.5426], ["Ga", 0.001, 0.834, 0.5427], ["Ga", 0.9994, 0.3335, 0.5426], ["N", 0.0, 0.5, 0.5287], ["N", 0.1667, 0.8333, 0.5287], ["N", 0.0, 0.0, 0.5287], ["N", 0.1667, 0.3333, 0.5287], ["N", 0.3333, 0.6667, 0.5287], ["N", 0.3333, 0.1667, 0.5287], ["N", 0.5, 0.5, 0.5287], ["N", 0.6667, 0.8333, 0.5287], ["N", 0.5, 0.0, 0.5287], ["N", 0.6667, 0.3333, 0.5287], ["N", 0.8333, 0.6667, 0.5287], ["N", 0.8333, 0.1667, 0.5287], ["Ga", 0.0, 0.5, 0.487], ["Ga", 0.1667, 0.8333, 0.487], ["Ga", 0.0, 0.0, 0.487], ["Ga", 0.1667, 0.3333, 0.487], ["Ga", 0.3333, 0.6667, 0.487], ["Ga", 0.3333, 0.1667, 0.487], ["Ga", 0.5, 0.5, 0.487], ["Ga", 0.6667, 0.8333, 0.487], ["Ga", 0.5, 0.0, 0.487], ["Ga", 0.6667, 0.3333, 0.487], ["Ga", 0.8333, 0.6667, 0.487], ["Ga", 0.8333, 0.1667, 0.487], ["N", 0.1667, 0.6667, 0.4733], ["N", 0.3333, 1.0, 0.4733], ["N", 0.1667, 0.1667, 0.4733], ["N", 0.3333, 0.5, 0.4733], ["N", 0.5, 0.8333, 0.4733], ["N", 0.5, 0.3333, 0.4733], ["N", 0.6667, 0.6667, 0.4733], ["N", 0.8333, 1.0, 0.4733], ["N", 0.6667, 0.1667, 0.4733], ["N", 0.8333, 0.5, 0.4733], ["N", 0.0, 0.8333, 0.4733], ["N", 1.0, 0.3333, 0.4733], ["Ga", 0.1667, 0.6667, 0.4317], ["Ga", 0.3333, 1.0, 0.4317], ["Ga", 0.1667, 0.1667, 0.4317], ["Ga", 0.3333, 0.5, 0.4317], ["Ga", 0.5, 0.8333, 0.4317], ["Ga", 0.5, 0.3333, 0.4317], ["Ga", 0.6667, 0.6667, 0.4317], ["Ga", 0.8333, 1.0, 0.4317], ["Ga", 0.6667, 0.1667, 0.4317], ["Ga", 0.8333, 0.5, 0.4317], ["Ga", 0.0, 0.8333, 0.4317], ["Ga", 1.0, 0.3333, 0.4317], ["N", 0.0, 0.5, 0.418], ["N", 0.1667, 0.8333, 0.418], ["N", 0.0, 0.0, 0.418], ["N", 0.1667, 0.3333, 0.418], ["N", 0.3333, 0.6667, 0.418], ["N", 0.3333, 0.1667, 0.418], ["N", 0.5, 0.5, 0.418], ["N", 0.6667, 0.8333, 0.418], ["N", 0.5, 0.0, 0.418], ["N", 0.6667, 0.3333, 0.418], ["N", 0.8333, 0.6667, 0.418], ["N", 0.8333, 0.1667, 0.418], ["Ga", 0.0, 0.5, 0.3763], ["Ga", 0.1667, 0.8333, 0.3763], ["Ga", 0.0, 0.0, 0.3763], ["Ga", 0.1667, 0.3333, 0.3763], ["Ga", 0.3333, 0.6667, 0.3763], ["Ga", 0.3333, 0.1667, 0.3763], ["Ga", 0.5, 0.5, 0.3763], ["Ga", 0.6667, 0.8333, 0.3763], ["Ga", 0.5, 0.0, 0.3763], ["Ga", 0.6667, 0.3333, 0.3763], ["Ga", 0.8333, 0.6667, 0.3763], ["Ga", 0.8333, 0.1667, 0.3763], ["N", 0.1667, 0.6667, 0.3627], ["N", 0.3333, 1.0, 0.3627], ["N", 0.1667, 0.1667, 0.3627], ["N", 0.3333, 0.5, 0.3627], ["N", 0.5, 0.8333, 0.3627], ["N", 0.5, 0.3333, 0.3627], ["N", 0.6667, 0.6667, 0.3627], ["N", 0.8333, 1.0, 0.3627], ["N", 0.6667, 0.1667, 0.3627], ["N", 0.8333, 0.5, 0.3627], ["N", 0.0, 0.8333, 0.3627], ["N", 1.0, 0.3333, 0.3627], ["H", 0.3333, 1.0, 0.341], ["H", 0.1667, 0.1667, 0.341], ["H", 0.3333, 0.5, 0.341], ["H", 0.5, 0.8333, 0.341], ["H", 0.6667, 0.6667, 0.341], ["H", 0.6667, 0.1667, 0.341], ["H", 0.8333, 0.5, 0.341], ["H", 0.0, 0.8333, 0.341], ["H", 1.0, 0.3333, 0.341], ["Ga", 0.9986, 0.4988, 1.0], ["Ga", 0.1659, 0.8332, 0.0006], ["Ga", 0.9974, 0.9983, 0.9977], ["Ga", 0.1644, 0.3292, 0.9981], ["Ga", 0.3288, 0.6639, 0.0008], ["Ga", 0.3289, 0.1612, 0.0029], ["Ga", 0.5006, 0.5046, 0.9993], ["Ga", 0.664, 0.8361, 0.9981], ["Ga", 0.4975, 0.9983, 0.0026], ["Ga", 0.6625, 0.3355, 0.9997], ["Ga", 0.8337, 0.6672, 0.9986], ["Ga", 0.8338, 0.1678, 0.0028], ["N", 0.1636, 0.6662, 0.0141], ["N", 0.3312, 0.9951, 0.0151], ["N", 0.1621, 0.1627, 0.0139], ["N", 0.3304, 0.4977, 0.0131], ["N", 0.498, 0.832, 0.014], ["N", 0.4963, 0.3339, 0.0135], ["N", 0.6696, 0.6715, 0.0125], ["N", 0.8305, 0.9984, 0.0134], ["N", 0.6637, 0.1677, 0.014], ["N", 0.8306, 0.4995, 0.0131], ["N", 0.999, 0.833, 0.013], ["N", 0.0016, 0.3353, 0.0137], ["Ga", 0.1664, 0.6668, 0.0554], ["Ga", 0.3327, 0.9988, 0.0563], ["Ga", 0.165, 0.166, 0.0551], ["Ga", 0.3327, 0.499, 0.0548], ["Ga", 0.5003, 0.8327, 0.0554], ["Ga", 0.5, 0.334, 0.0552], ["Ga", 0.6675, 0.6677, 0.0546], ["Ga", 0.833, 0.9988, 0.055], ["Ga", 0.6664, 0.1673, 0.0557], ["Ga", 0.8332, 0.5003, 0.0549], ["Ga", 0.9997, 0.8336, 0.0548], ["Ga", 0.0015, 0.3344, 0.0553], ["N", 0.0, 0.5, 0.069], ["N", 0.1667, 0.8333, 0.069], ["N", 0.0, 0.0, 0.069], ["N", 0.1667, 0.3333, 0.069], ["N", 0.3333, 0.6667, 0.069], ["N", 0.3333, 0.1667, 0.069], ["N", 0.5, 0.5, 0.069], ["N", 0.6667, 0.8333, 0.069], ["N", 0.5, 0.0, 0.069], ["N", 0.6667, 0.3333, 0.069], ["N", 0.8333, 0.6667, 0.069], ["N", 0.8333, 0.1667, 0.069], ["Ga", 0.0, 0.5, 0.1106], ["Ga", 0.1667, 0.8333, 0.1106], ["Ga", 0.0, 0.0, 0.1106], ["Ga", 0.1667, 0.3333, 0.1106], ["Ga", 0.3333, 0.6667, 0.1106], ["Ga", 0.3333, 0.1667, 0.1106], ["Ga", 0.5, 0.5, 0.1106], ["Ga", 0.6667, 0.8333, 0.1106], ["Ga", 0.5, 0.0, 0.1106], ["Ga", 0.6667, 0.3333, 0.1106], ["Ga", 0.8333, 0.6667, 0.1106], ["Ga", 0.8333, 0.1667, 0.1106], ["N", 0.1667, 0.6667, 0.1243], ["N", 0.3333, 1.0, 0.1243], ["N", 0.1667, 0.1667, 0.1243], ["N", 0.3333, 0.5, 0.1243], ["N", 0.5, 0.8333, 0.1243], ["N", 0.5, 0.3333, 0.1243], ["N", 0.6667, 0.6667, 0.1243], ["N", 0.8333, 1.0, 0.1243], ["N", 0.6667, 0.1667, 0.1243], ["N", 0.8333, 0.5, 0.1243], ["N", 0.0, 0.8333, 0.1243], ["N", 1.0, 0.3333, 0.1243], ["Ga", 0.1667, 0.6667, 0.166], ["Ga", 0.3333, 1.0, 0.166], ["Ga", 0.1667, 0.1667, 0.166], ["Ga", 0.3333, 0.5, 0.166], ["Ga", 0.5, 0.8333, 0.166], ["Ga", 0.5, 0.3333, 0.166], ["Ga", 0.6667, 0.6667, 0.166], ["Ga", 0.8333, 1.0, 0.166], ["Ga", 0.6667, 0.1667, 0.166], ["Ga", 0.8333, 0.5, 0.166], ["Ga", 0.0, 0.8333, 0.166], ["Ga", 1.0, 0.3333, 0.166], ["N", 0.0, 0.5, 0.1796], ["N", 0.1667, 0.8333, 0.1796], ["N", 0.0, 0.0, 0.1796], ["N", 0.1667, 0.3333, 0.1796], ["N", 0.3333, 0.6667, 0.1796], ["N", 0.3333, 0.1667, 0.1796], ["N", 0.5, 0.5, 0.1796], ["N", 0.6667, 0.8333, 0.1796], ["N", 0.5, 0.0, 0.1796], ["N", 0.6667, 0.3333, 0.1796], ["N", 0.8333, 0.6667, 0.1796], ["N", 0.8333, 0.1667, 0.1796], ["Ga", 0.0, 0.5, 0.2213], ["Ga", 0.1667, 0.8333, 0.2213], ["Ga", 0.0, 0.0, 0.2213], ["Ga", 0.1667, 0.3333, 0.2213], ["Ga", 0.3333, 0.6667, 0.2213], ["Ga", 0.3333, 0.1667, 0.2213], ["Ga", 0.5, 0.5, 0.2213], ["Ga", 0.6667, 0.8333, 0.2213], ["Ga", 0.5, 0.0, 0.2213], ["Ga", 0.6667, 0.3333, 0.2213], ["Ga", 0.8333, 0.6667, 0.2213], ["Ga", 0.8333, 0.1667, 0.2213], ["N", 0.1667, 0.6667, 0.2349], ["N", 0.3333, 1.0, 0.2349], ["N", 0.1667, 0.1667, 0.2349], ["N", 0.3333, 0.5, 0.2349], ["N", 0.5, 0.8333, 0.2349], ["N", 0.5, 0.3333, 0.2349], ["N", 0.6667, 0.6667, 0.2349], ["N", 0.8333, 1.0, 0.2349], ["N", 0.6667, 0.1667, 0.2349], ["N", 0.8333, 0.5, 0.2349], ["N", 0.0, 0.8333, 0.2349], ["N", 1.0, 0.3333, 0.2349], ["H", 0.3333, 1.0, 0.2566], ["H", 0.1667, 0.1667, 0.2566], ["H", 0.3333, 0.5, 0.2566], ["H", 0.5, 0.8333, 0.2566], ["H", 0.6667, 0.6667, 0.2566], ["H", 0.6667, 0.1667, 0.2566], ["H", 0.8333, 0.5, 0.2566], ["H", 0.0, 0.8333, 0.2566], ["H", 1.0, 0.3333, 0.2566], ["O", 0.5898, 0.4351, 0.7845], ["O", 0.6396, 0.3094, 0.6359], ["O", 0.9873, 0.1244, 0.8631], ["O", 0.1117, 0.9735, 0.8183], ["O", 0.2897, 0.6302, 0.6368], ["Ti", 0.1562, 0.2047, 0.7777], ["O", 0.1221, 0.2449, 0.8171], ["O", 0.8562, 0.6682, 0.9581], ["O", 0.7278, 0.5432, 0.6796], ["Ti", 0.8942, 0.9341, 0.8682], ["Ti", 0.3339, 0.9954, 0.9399], ["Ti", 0.9902, 0.7664, 0.7334], ["O", 0.7987, 0.9059, 0.8997], ["O", 0.2765, 0.2475, 0.714], ["Ti", 0.1763, 0.4812, 0.6568], ["O", 0.812, 0.1561, 0.7912], ["Ti", 0.4768, 0.8656, 0.8176], ["Pr", 0.2712, 0.4523, 0.7276], ["Ti", 0.9406, 0.8648, 0.8024], ["O", 0.0036, 0.5009, 0.6396], ["O", 0.5677, 0.6562, 0.6881], ["Ti", 0.6721, 0.1748, 0.948], ["O", 0.5977, 0.5597, 0.8357], ["O", 0.3783, 0.1147, 0.9116], ["O", 0.3329, 0.0511, 0.6841], ["O", 0.0562, 0.6517, 0.7459], ["O", 0.8044, 0.8532, 0.6834], ["Ti", 0.2752, 0.967, 0.8198], ["O", 0.517, 0.5172, 0.9608], ["Ti", 0.6849, 0.794, 0.7134], ["O", 0.3128, 0.819, 0.6909], ["O", 0.0804, 0.4243, 0.6956], ["O", 0.4343, 0.0691, 0.7352], ["O", 0.4854, 0.3301, 0.6794], ["O", 0.5426, 0.6328, 0.7427], ["Ti", 0.8991, 0.5655, 0.6624], ["O", 0.7675, 0.6051, 0.8804], ["O", 0.3229, 0.1231, 0.9645], ["O", 0.8055, 0.216, 0.7363], ["O", 0.6153, 0.3217, 0.8601], ["O", 0.3839, 0.7093, 0.8398], ["O", 0.1647, 0.8439, 0.639], ["Ti", 0.4641, 0.8016, 0.94], ["O", 0.1992, 0.4535, 0.8594], ["Ti", 0.6533, 0.5656, 0.7542], ["Pr", 0.9625, 0.1327, 0.9307], ["Ti", 0.9436, 0.6826, 0.871], ["O", 0.6959, 0.8213, 0.6354], ["O", 0.517, 0.5168, 0.6362], ["O", 0.3158, 0.4673, 0.6783], ["O", 0.363, 0.3372, 0.8531], ["O", 0.3696, 0.8731, 0.9155], ["Ti", 0.5324, 0.8194, 0.7601], ["O", 0.0115, 0.694, 0.6871], ["O", 0.0091, 0.8428, 0.7675], ["O", 0.2972, 0.3861, 0.774], ["Ti", 0.2749, 0.0979, 0.7251], ["Ti", 0.0136, 0.6706, 0.9442], ["O", 0.0352, 0.6685, 0.9055], ["O", 0.6081, 0.9921, 0.8381], ["O", 0.051, 0.2307, 0.7485], ["O", 0.0253, 0.5833, 0.8526], ["Ti", 0.9665, 0.4522, 0.8245], ["O", 0.1566, 0.3008, 0.9599], ["O", 0.5344, 0.9627, 0.7767], ["O", 0.8316, 0.3942, 0.6859], ["Ti", 0.654, 0.3687, 0.6969], ["Ti", 0.1821, 0.6734, 0.7732], ["Pr", 0.3565, 0.3168, 0.9362], ["Ti", 0.8599, 0.106, 0.7588], ["O", 0.5953, 0.1633, 0.6875], ["O", 0.1779, 0.2581, 0.9018], ["O", 0.6534, 0.3183, 0.96], ["O", 0.6942, 0.1544, 0.9119], ["O", 0.7892, 0.1056, 0.6332], ["O", 0.8982, 0.7085, 0.828], ["O", 0.1154, 0.9249, 0.7132], ["Ti", 0.4674, 0.9856, 0.7051], ["O", 0.3277, 0.6832, 0.962], ["O", 0.2398, 0.1122, 0.7635], ["O", 0.9913, 0.0237, 0.6358], ["O", 0.9591, 0.0448, 0.7859], ["O", 0.1096, 0.5205, 0.7967], ["O", 0.1659, 0.8362, 0.959], ["Ti", 0.8465, 0.0102, 0.6544], ["O", 0.797, 0.7012, 0.7287], ["O", 0.6331, 0.8366, 0.9587], ["O", 0.3466, 0.2063, 0.635], ["O", 0.7391, 0.9146, 0.7487], ["Pr", 0.5343, 0.0975, 0.8742], ["O", 0.4708, 0.0189, 0.6351], ["Ti", 0.1898, 0.8637, 0.6767], ["O", 0.5197, 0.4645, 0.9032], ["Pr", 0.6119, 0.218, 0.7773], ["O", 0.8241, 0.1781, 0.9634], ["O", 0.9082, 0.2807, 0.8373], ["O", 0.5555, 0.8818, 0.7158], ["Pr", 0.2619, 0.679, 0.881], ["O", 0.8369, 0.9254, 0.8297], ["O", 0.5275, 0.7478, 0.7954], ["Ti", 0.1822, 0.287, 0.8646], ["Ti", 0.7287, 0.557, 0.8122], ["O", 0.4991, 0.0073, 0.9605], ["O", 0.3196, 0.91, 0.852], ["O", 0.014, 0.8708, 0.8749], ["Ti", 0.8998, 0.2836, 0.702], ["O", 0.8363, 0.658, 0.6362], ["O", 0.4388, 0.1144, 0.8114], ["O", 0.1848, 0.3446, 0.6356], ["O", 0.4656, 0.699, 0.9109], ["Pr", 0.6738, 0.6784, 0.9269], ["Ti", 0.3758, 0.3681, 0.6569], ["Ti", 0.6813, 0.6754, 0.6591], ["O", 0.8896, 0.1356, 0.6857], ["Pr", 0.3686, 0.5119, 0.8174], ["O", 0.6486, 0.4058, 0.7337], ["Ti", 0.9257, 0.1317, 0.822], ["Ti", 0.5559, 0.4377, 0.8675], ["O", 0.0097, 0.5266, 0.9608], ["Ti", 0.4889, 0.1656, 0.6537], ["O", 0.8097, 0.4381, 0.8072], ["O", 0.9699, 0.9863, 0.9596], ["O", 0.3276, 0.6824, 0.7539], ["O", 0.7601, 0.6878, 0.7843], ["O", 0.2716, 0.8259, 0.7971]]}, "structure_after_r2scan": {"lattice_angstrom": [[9.567, 5.524, 0.0], [-9.567, 5.524, 0.0], [0.0, 0.0, 46.949]], "sites_fractional": [["Ga", 0.0025, 0.5007, 0.5995], ["Ga", 0.1696, 0.8366, 0.6004], ["Ga", 0.0014, 0.0022, 0.5974], ["Ga", 0.1687, 0.3331, 0.5963], ["Ga", 0.3321, 0.665, 0.5989], ["Ga", 0.3343, 0.1695, 0.5962], ["Ga", 0.5055, 0.5031, 0.5958], ["Ga", 0.6715, 0.8343, 0.5968], ["Ga", 0.5006, 0.0017, 0.5976], ["Ga", 0.6668, 0.3317, 0.5974], ["Ga", 0.8385, 0.6681, 0.597], ["Ga", 0.8302, 0.1621, 0.5967], ["N", 0.1672, 0.6688, 0.5852], ["N", 0.3323, 0.0008, 0.5841], ["N", 0.1675, 0.1674, 0.5834], ["N", 0.3367, 0.502, 0.5838], ["N", 0.5006, 0.8323, 0.5857], ["N", 0.5027, 0.3357, 0.583], ["N", 0.6716, 0.6678, 0.5833], ["N", 0.8351, 0.9988, 0.5824], ["N", 0.6664, 0.166, 0.5832], ["N", 0.8361, 0.4988, 0.5847], ["N", 0.0044, 0.8362, 0.5847], ["N", 0.0, 0.3333, 0.585], ["Ga", 0.1665, 0.6674, 0.5432], ["Ga", 0.3325, 0.9994, 0.5426], ["Ga", 0.1665, 0.1665, 0.542], ["Ga", 0.3339, 0.5008, 0.5423], ["Ga", 0.4998, 0.8331, 0.543], ["Ga", 0.5006, 0.3336, 0.5419], ["Ga", 0.6677, 0.667, 0.542], ["Ga", 0.8338, 0.9998, 0.5418], ["Ga", 0.6664, 0.1665, 0.5421], ["Ga", 0.8339, 0.4995, 0.5428], ["Ga", 0.0013, 0.8342, 0.5429], ["Ga", 0.9996, 0.3337, 0.5428], ["N", 0.0, 0.5, 0.5287], ["N", 0.1667, 0.8333, 0.5287], ["N", 0.0, 0.0, 0.5287], ["N", 0.1667, 0.3333, 0.5287], ["N", 0.3333, 0.6667, 0.5287], ["N", 0.3333, 0.1667, 0.5287], ["N", 0.5, 0.5, 0.5287], ["N", 0.6667, 0.8333, 0.5287], ["N", 0.5, 0.0, 0.5287], ["N", 0.6667, 0.3333, 0.5287], ["N", 0.8333, 0.6667, 0.5287], ["N", 0.8333, 0.1667, 0.5287], ["Ga", 0.0, 0.5, 0.487], ["Ga", 0.1667, 0.8333, 0.487], ["Ga", 0.0, 0.0, 0.487], ["Ga", 0.1667, 0.3333, 0.487], ["Ga", 0.3333, 0.6667, 0.487], ["Ga", 0.3333, 0.1667, 0.487], ["Ga", 0.5, 0.5, 0.487], ["Ga", 0.6667, 0.8333, 0.487], ["Ga", 0.5, 0.0, 0.487], ["Ga", 0.6667, 0.3333, 0.487], ["Ga", 0.8333, 0.6667, 0.487], ["Ga", 0.8333, 0.1667, 0.487], ["N", 0.1667, 0.6667, 0.4733], ["N", 0.3333, 1.0, 0.4733], ["N", 0.1667, 0.1667, 0.4733], ["N", 0.3333, 0.5, 0.4733], ["N", 0.5, 0.8333, 0.4733], ["N", 0.5, 0.3333, 0.4733], ["N", 0.6667, 0.6667, 0.4733], ["N", 0.8333, 1.0, 0.4733], ["N", 0.6667, 0.1667, 0.4733], ["N", 0.8333, 0.5, 0.4733], ["N", 0.0, 0.8333, 0.4733], ["N", 1.0, 0.3333, 0.4733], ["Ga", 0.1667, 0.6667, 0.4317], ["Ga", 0.3333, 1.0, 0.4317], ["Ga", 0.1667, 0.1667, 0.4317], ["Ga", 0.3333, 0.5, 0.4317], ["Ga", 0.5, 0.8333, 0.4317], ["Ga", 0.5, 0.3333, 0.4317], ["Ga", 0.6667, 0.6667, 0.4317], ["Ga", 0.8333, 1.0, 0.4317], ["Ga", 0.6667, 0.1667, 0.4317], ["Ga", 0.8333, 0.5, 0.4317], ["Ga", 0.0, 0.8333, 0.4317], ["Ga", 1.0, 0.3333, 0.4317], ["N", 0.0, 0.5, 0.418], ["N", 0.1667, 0.8333, 0.418], ["N", 0.0, 0.0, 0.418], ["N", 0.1667, 0.3333, 0.418], ["N", 0.3333, 0.6667, 0.418], ["N", 0.3333, 0.1667, 0.418], ["N", 0.5, 0.5, 0.418], ["N", 0.6667, 0.8333, 0.418], ["N", 0.5, 0.0, 0.418], ["N", 0.6667, 0.3333, 0.418], ["N", 0.8333, 0.6667, 0.418], ["N", 0.8333, 0.1667, 0.418], ["Ga", 0.0, 0.5, 0.3763], ["Ga", 0.1667, 0.8333, 0.3763], ["Ga", 0.0, 0.0, 0.3763], ["Ga", 0.1667, 0.3333, 0.3763], ["Ga", 0.3333, 0.6667, 0.3763], ["Ga", 0.3333, 0.1667, 0.3763], ["Ga", 0.5, 0.5, 0.3763], ["Ga", 0.6667, 0.8333, 0.3763], ["Ga", 0.5, 0.0, 0.3763], ["Ga", 0.6667, 0.3333, 0.3763], ["Ga", 0.8333, 0.6667, 0.3763], ["Ga", 0.8333, 0.1667, 0.3763], ["N", 0.1667, 0.6667, 0.3627], ["N", 0.3333, 1.0, 0.3627], ["N", 0.1667, 0.1667, 0.3627], ["N", 0.3333, 0.5, 0.3627], ["N", 0.5, 0.8333, 0.3627], ["N", 0.5, 0.3333, 0.3627], ["N", 0.6667, 0.6667, 0.3627], ["N", 0.8333, 1.0, 0.3627], ["N", 0.6667, 0.1667, 0.3627], ["N", 0.8333, 0.5, 0.3627], ["N", 0.0, 0.8333, 0.3627], ["N", 1.0, 0.3333, 0.3627], ["H", 0.3333, 1.0, 0.341], ["H", 0.1667, 0.1667, 0.341], ["H", 0.3333, 0.5, 0.341], ["H", 0.5, 0.8333, 0.341], ["H", 0.6667, 0.6667, 0.341], ["H", 0.6667, 0.1667, 0.341], ["H", 0.8333, 0.5, 0.341], ["H", 0.0, 0.8333, 0.341], ["H", 1.0, 0.3333, 0.341], ["Ga", 0.9991, 0.5003, 0.0001], ["Ga", 0.1661, 0.8334, 0.0006], ["Ga", 0.9984, 0.9987, 0.9978], ["Ga", 0.1651, 0.3296, 0.998], ["Ga", 0.3297, 0.6648, 0.0009], ["Ga", 0.3297, 0.1614, 0.0029], ["Ga", 0.5008, 0.5043, 0.9993], ["Ga", 0.6643, 0.8357, 0.9981], ["Ga", 0.4982, 0.9987, 0.0024], ["Ga", 0.6632, 0.3355, 0.9996], ["Ga", 0.8337, 0.6678, 0.9985], ["Ga", 0.8345, 0.1679, 0.0025], ["N", 0.1644, 0.6669, 0.0141], ["N", 0.3318, 0.995, 0.0151], ["N", 0.1633, 0.1633, 0.014], ["N", 0.3309, 0.4984, 0.0131], ["N", 0.499, 0.8327, 0.014], ["N", 0.4974, 0.3339, 0.0136], ["N", 0.6697, 0.6715, 0.0125], ["N", 0.8309, 0.9986, 0.0134], ["N", 0.6648, 0.1679, 0.0139], ["N", 0.8309, 0.5002, 0.013], ["N", 0.9994, 0.8327, 0.013], ["N", 0.0019, 0.3359, 0.0134], ["Ga", 0.1665, 0.6669, 0.0554], ["Ga", 0.3327, 0.9988, 0.0562], ["Ga", 0.1651, 0.1662, 0.0551], ["Ga", 0.3327, 0.4991, 0.0547], ["Ga", 0.5004, 0.8329, 0.0554], ["Ga", 0.5001, 0.3341, 0.0552], ["Ga", 0.6676, 0.6678, 0.0545], ["Ga", 0.833, 0.9988, 0.0549], ["Ga", 0.6664, 0.1673, 0.0556], ["Ga", 0.8331, 0.5005, 0.0548], ["Ga", 0.9996, 0.8335, 0.0547], ["Ga", 0.0015, 0.3345, 0.0551], ["N", 0.0, 0.5, 0.069], ["N", 0.1667, 0.8333, 0.069], ["N", 0.0, 0.0, 0.069], ["N", 0.1667, 0.3333, 0.069], ["N", 0.3333, 0.6667, 0.069], ["N", 0.3333, 0.1667, 0.069], ["N", 0.5, 0.5, 0.069], ["N", 0.6667, 0.8333, 0.069], ["N", 0.5, 0.0, 0.069], ["N", 0.6667, 0.3333, 0.069], ["N", 0.8333, 0.6667, 0.069], ["N", 0.8333, 0.1667, 0.069], ["Ga", 0.0, 0.5, 0.1106], ["Ga", 0.1667, 0.8333, 0.1106], ["Ga", 0.0, 0.0, 0.1106], ["Ga", 0.1667, 0.3333, 0.1106], ["Ga", 0.3333, 0.6667, 0.1106], ["Ga", 0.3333, 0.1667, 0.1106], ["Ga", 0.5, 0.5, 0.1106], ["Ga", 0.6667, 0.8333, 0.1106], ["Ga", 0.5, 0.0, 0.1106], ["Ga", 0.6667, 0.3333, 0.1106], ["Ga", 0.8333, 0.6667, 0.1106], ["Ga", 0.8333, 0.1667, 0.1106], ["N", 0.1667, 0.6667, 0.1243], ["N", 0.3333, 1.0, 0.1243], ["N", 0.1667, 0.1667, 0.1243], ["N", 0.3333, 0.5, 0.1243], ["N", 0.5, 0.8333, 0.1243], ["N", 0.5, 0.3333, 0.1243], ["N", 0.6667, 0.6667, 0.1243], ["N", 0.8333, 1.0, 0.1243], ["N", 0.6667, 0.1667, 0.1243], ["N", 0.8333, 0.5, 0.1243], ["N", 0.0, 0.8333, 0.1243], ["N", 1.0, 0.3333, 0.1243], ["Ga", 0.1667, 0.6667, 0.166], ["Ga", 0.3333, 1.0, 0.166], ["Ga", 0.1667, 0.1667, 0.166], ["Ga", 0.3333, 0.5, 0.166], ["Ga", 0.5, 0.8333, 0.166], ["Ga", 0.5, 0.3333, 0.166], ["Ga", 0.6667, 0.6667, 0.166], ["Ga", 0.8333, 1.0, 0.166], ["Ga", 0.6667, 0.1667, 0.166], ["Ga", 0.8333, 0.5, 0.166], ["Ga", 0.0, 0.8333, 0.166], ["Ga", 1.0, 0.3333, 0.166], ["N", 0.0, 0.5, 0.1796], ["N", 0.1667, 0.8333, 0.1796], ["N", 0.0, 0.0, 0.1796], ["N", 0.1667, 0.3333, 0.1796], ["N", 0.3333, 0.6667, 0.1796], ["N", 0.3333, 0.1667, 0.1796], ["N", 0.5, 0.5, 0.1796], ["N", 0.6667, 0.8333, 0.1796], ["N", 0.5, 0.0, 0.1796], ["N", 0.6667, 0.3333, 0.1796], ["N", 0.8333, 0.6667, 0.1796], ["N", 0.8333, 0.1667, 0.1796], ["Ga", 0.0, 0.5, 0.2213], ["Ga", 0.1667, 0.8333, 0.2213], ["Ga", 0.0, 0.0, 0.2213], ["Ga", 0.1667, 0.3333, 0.2213], ["Ga", 0.3333, 0.6667, 0.2213], ["Ga", 0.3333, 0.1667, 0.2213], ["Ga", 0.5, 0.5, 0.2213], ["Ga", 0.6667, 0.8333, 0.2213], ["Ga", 0.5, 0.0, 0.2213], ["Ga", 0.6667, 0.3333, 0.2213], ["Ga", 0.8333, 0.6667, 0.2213], ["Ga", 0.8333, 0.1667, 0.2213], ["N", 0.1667, 0.6667, 0.2349], ["N", 0.3333, 1.0, 0.2349], ["N", 0.1667, 0.1667, 0.2349], ["N", 0.3333, 0.5, 0.2349], ["N", 0.5, 0.8333, 0.2349], ["N", 0.5, 0.3333, 0.2349], ["N", 0.6667, 0.6667, 0.2349], ["N", 0.8333, 1.0, 0.2349], ["N", 0.6667, 0.1667, 0.2349], ["N", 0.8333, 0.5, 0.2349], ["N", 0.0, 0.8333, 0.2349], ["N", 1.0, 0.3333, 0.2349], ["H", 0.3333, 1.0, 0.2566], ["H", 0.1667, 0.1667, 0.2566], ["H", 0.3333, 0.5, 0.2566], ["H", 0.5, 0.8333, 0.2566], ["H", 0.6667, 0.6667, 0.2566], ["H", 0.6667, 0.1667, 0.2566], ["H", 0.8333, 0.5, 0.2566], ["H", 0.0, 0.8333, 0.2566], ["H", 1.0, 0.3333, 0.2566], ["O", 0.5989, 0.4301, 0.7836], ["O", 0.645, 0.3102, 0.6362], ["O", 0.9891, 0.1213, 0.8637], ["O", 0.1138, 0.9681, 0.8193], ["O", 0.298, 0.6312, 0.6377], ["Ti", 0.1652, 0.2066, 0.7783], ["O", 0.1284, 0.2454, 0.8178], ["O", 0.8532, 0.6704, 0.9579], ["O", 0.7366, 0.5459, 0.6798], ["Ti", 0.8923, 0.9311, 0.8687], ["Ti", 0.3342, 0.9954, 0.9395], ["Ti", 0.9986, 0.7668, 0.7342], ["O", 0.8008, 0.9066, 0.9008], ["O", 0.2975, 0.2531, 0.7182], ["Ti", 0.1847, 0.4818, 0.6576], ["O", 0.8161, 0.1547, 0.7914], ["Ti", 0.4862, 0.8644, 0.8184], ["Pr", 0.2758, 0.4505, 0.7286], ["Ti", 0.9436, 0.8618, 0.8032], ["O", 0.0102, 0.5024, 0.6401], ["O", 0.5718, 0.6525, 0.6878], ["Ti", 0.6719, 0.1724, 0.9474], ["O", 0.5959, 0.5528, 0.8351], ["O", 0.3774, 0.1163, 0.9116], ["O", 0.3429, 0.052, 0.6851], ["O", 0.0648, 0.652, 0.7474], ["O", 0.8083, 0.8512, 0.6834], ["Ti", 0.2793, 0.9641, 0.8209], ["O", 0.5147, 0.5129, 0.961], ["Ti", 0.6787, 0.7949, 0.7125], ["O", 0.3182, 0.8191, 0.6925], ["O", 0.0866, 0.4226, 0.697], ["O", 0.4471, 0.0692, 0.7364], ["O", 0.4911, 0.33, 0.6795], ["O", 0.5502, 0.6361, 0.7424], ["Ti", 0.9085, 0.5694, 0.663], ["O", 0.7674, 0.6102, 0.8815], ["O", 0.3281, 0.1246, 0.9647], ["O", 0.8136, 0.2167, 0.7369], ["O", 0.6182, 0.3219, 0.8621], ["O", 0.3807, 0.7089, 0.8398], ["O", 0.1696, 0.8432, 0.6398], ["Ti", 0.4646, 0.7999, 0.9397], ["O", 0.2031, 0.4529, 0.8617], ["Ti", 0.6629, 0.5667, 0.7535], ["Pr", 0.9623, 0.1301, 0.9306], ["Ti", 0.9428, 0.682, 0.8711], ["O", 0.7011, 0.8244, 0.6356], ["O", 0.5229, 0.5174, 0.6362], ["O", 0.3198, 0.4624, 0.6791], ["O", 0.3629, 0.3332, 0.8539], ["O", 0.3741, 0.8767, 0.9153], ["Ti", 0.5424, 0.8101, 0.7627], ["O", 0.0204, 0.6958, 0.6883], ["O", 0.0129, 0.8408, 0.7684], ["O", 0.3044, 0.3877, 0.7756], ["Ti", 0.2871, 0.098, 0.7277], ["Ti", 0.0114, 0.6734, 0.9439], ["O", 0.0389, 0.6708, 0.9055], ["O", 0.6076, 0.9834, 0.8416], ["O", 0.0606, 0.2323, 0.7491], ["O", 0.0263, 0.5808, 0.8535], ["Ti", 0.9705, 0.4513, 0.8251], ["O", 0.1576, 0.3008, 0.9599], ["O", 0.5418, 0.956, 0.7782], ["O", 0.8401, 0.3966, 0.6861], ["Ti", 0.6612, 0.37, 0.6966], ["Ti", 0.1912, 0.6724, 0.7743], ["Pr", 0.355, 0.3133, 0.9364], ["Ti", 0.8674, 0.104, 0.7591], ["O", 0.6036, 0.1652, 0.6876], ["O", 0.1754, 0.2502, 0.9028], ["O", 0.6557, 0.3167, 0.9601], ["O", 0.6908, 0.1516, 0.9112], ["O", 0.7979, 0.112, 0.634], ["O", 0.8969, 0.7049, 0.8286], ["O", 0.1265, 0.9277, 0.7147], ["Ti", 0.4756, 0.9891, 0.7048], ["O", 0.3282, 0.6851, 0.9622], ["O", 0.2482, 0.1083, 0.766], ["O", 0.9958, 0.0227, 0.6363], ["O", 0.9663, 0.0463, 0.7865], ["O", 0.118, 0.5204, 0.7981], ["O", 0.1659, 0.8362, 0.9592], ["Ti", 0.8516, 0.0118, 0.6546], ["O", 0.8062, 0.6979, 0.7293], ["O", 0.6316, 0.8319, 0.9587], ["O", 0.3515, 0.2047, 0.6353], ["O", 0.7431, 0.9131, 0.7497], ["Pr", 0.5268, 0.0934, 0.8743], ["O", 0.4762, 0.0175, 0.6357], ["Ti", 0.1972, 0.8655, 0.6776], ["O", 0.5185, 0.4621, 0.9036], ["Pr", 0.6233, 0.2144, 0.7781], ["O", 0.8235, 0.1735, 0.963], ["O", 0.917, 0.2808, 0.838], ["O", 0.5693, 0.8852, 0.7134], ["Pr", 0.2591, 0.6819, 0.881], ["O", 0.8391, 0.926, 0.8298], ["O", 0.5357, 0.7408, 0.7974], ["Ti", 0.1833, 0.2844, 0.8658], ["Ti", 0.727, 0.5497, 0.8117], ["O", 0.5004, 0.007, 0.9607], ["O", 0.3072, 0.9059, 0.8545], ["O", 0.0133, 0.8694, 0.8757], ["Ti", 0.9053, 0.2827, 0.7023], ["O", 0.8448, 0.6613, 0.6364], ["O", 0.4521, 0.1058, 0.8144], ["O", 0.189, 0.3459, 0.6358], ["O", 0.4618, 0.6951, 0.9108], ["Pr", 0.6697, 0.6741, 0.9266], ["Ti", 0.3841, 0.3698, 0.6566], ["Ti", 0.6945, 0.6817, 0.6595], ["O", 0.8965, 0.1326, 0.6867], ["Pr", 0.364, 0.5063, 0.8195], ["O", 0.6572, 0.4042, 0.7334], ["Ti", 0.9313, 0.1315, 0.8222], ["Ti", 0.5564, 0.4363, 0.868], ["O", 0.0086, 0.531, 0.9611], ["Ti", 0.4948, 0.166, 0.6537], ["O", 0.812, 0.432, 0.8081], ["O", 0.9754, 0.9863, 0.9598], ["O", 0.3366, 0.6785, 0.7552], ["O", 0.7625, 0.6845, 0.7844], ["O", 0.278, 0.8239, 0.7984]]}, "definitions": "The barrier for holes is the channel's valence edge less the insulator's, and that for electrons is the insulator's conduction edge less the channel's. By our own rule, the glass's valence edge passes over one filled level for every 20 anions, which in oxides usually puts it 0.2 to 0.7 eV under the highest, and with nitrogen can put it further. Its conduction edge passes over up to as many empty levels that are spread over fewer than ten atoms.", "run_times": ["r²SCAN and HSE06 on the channel's crystal in our DFT code (4 atoms): 11 s on 16 vCPUs (Intel Xeon).", "melt, quench and vibrations of the glass with PET-MAD, 6 runs (116 atoms): 2,429 to 2,901 s each on 4 vCPUs (AMD EPYC).", "r²SCAN relaxation of the glass in our DFT code, 6 runs (116 atoms): 364 to 1,298 s each on 16 vCPUs (Intel Xeon).", "levels of the glass in our DFT code, once with HSE06 and twice with dielectric-dependent PBE0, 6 runs (116 atoms): 643 to 965 s each on 16 vCPUs (Intel Xeon).", "melt and quench of the insulator on the channel with PET-MAD, 10 runs (293 atoms): 763 to 1,952 s each on 16 vCPUs (AMD EPYC, Intel Xeon).", "r²SCAN relaxation of the stack in our DFT code, 10 runs (383 atoms): 670 to 1,276 s each on 16 vCPUs (Intel Xeon)."]}